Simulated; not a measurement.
{"material": "Au₈Al₃ with Ni on 6 of 32 Au sites", "family": "alloyed compounds of solder joints and wire bonds", "design": {"compound": "Au8Al3", "pad_additive": "Ni", "pad_percent": 20, "solder_additive": "none", "solder_percent": 40}, "formula": "Au13Ni3Al6", "started_from": "a structure of the plain compound from a list of calculated crystals, which a learned potential may have relaxed", "space_group_of_that_start": "R-3c", "method": "r²SCAN, at 0 K, with the cell and atoms relaxed and without spin–orbit coupling", "check_against_measurements": {"summary": "For plain compounds the change of volume passed its check against diffraction, where differences between two missed by 1.6 percentage points (root mean square, 106 crystals), or 2.1 for those of Fe and Co (19). So did an additive's effect on it in alloys without Fe or Co, missing by 0.8 in 10 series. The heat was compared with calorimetry on 52 crystals, and on 11 additions, whose effects it missed by 3.7 kJ for each mole of atoms, against a bar of 2.5, and the energy above rivals is unchecked.", "properties": {"change of volume": {"bar": "missed, with an error in an additive's effect of 1.01 percentage points in alloys with Fe or Co, the only ones that missed, against a bar of 1 and 1.7 for predicting no change", "least_change_taken_as_resolved": "2.2 percentage points"}, "heat of reaction": {"bar": "missed, with an error in a change of 11 kJ for each mole of atoms, against a bar of 8 and 27 for predicting no change", "least_change_taken_as_resolved": "11.1 kJ/mol of atoms"}}}, "warnings": "The compound is in the lowest of the ordered structures that were tried, which isn't always the one that is known, and it may form only when hot or under pressure. Most measured compounds of Cu, Ni, Fe and Co give out more heat than is calculated, so a positive heat needn't mean that one doesn't form. The rivals are the elements and a list of binary compounds, calculated in the same way, with no solid solutions or ternary compounds. Phonons aren't tested.", "volume_change_on_forming_from_the_solid_elements_percent": -2.53, "heat_of_formation_kJ_per_mole_of_atoms": -26.8, "energy_above_its_rivals_kJ_per_mole_of_atoms": 4.97, "rivals_lowest_mixture_by_shares_of_the_atoms": {"Au": 0.045, "Au4Al": 0.682, "NiAl": 0.273}, "largest_move_of_an_atom_on_relaxing_angstrom": 0.65, "largest_strain_of_the_cells_shape_percent": 2.5, "passes_the_test_of_stability": false, "test_of_stability": "On relaxing, no atom moves by over 0.6 Å and the cell's shape strains by at most 12%. The crystal also lies at most 5 kJ for each mole of atoms above its rivals, or, if the compound without additives already lies above its own rivals, at most 5 kJ more than that.", "volume_cubic_angstrom_per_atom": 15.729, "density_g_per_cm3": 13.909, "structure_before_relaxing": {"cell_angstrom": [[7.6186, 0.0, 0.0], [3.8093, 6.5979, 0.0], [3.8093, 2.1993, 13.888]], "symbols": ["Al", "Al", "Al", "Al", "Al", "Al", "Al", "Al", "Al", "Al", "Al", "Al", "Au", "Au", "Au", "Ni", "Au", "Au", "Ni", "Au", "Au", "Au", "Ni", "Au", "Au", "Au", "Ni", "Au", "Au", "Ni", "Au", "Au", "Au", "Au", "Ni", "Au", "Au", "Au", "Au", "Au", "Au", "Au", "Au", "Au"], "fractional_positions": [[0.5, 0.5, 0.5], [-0.0, -0.0, 0.0], [0.65627, 0.65627, 0.0312], [0.84373, 0.84373, 0.4688], [0.34373, 0.34373, 0.9688], [0.15627, 0.15627, 0.5312], [0.25, 0.93373, 0.25], [0.93373, 0.56627, 0.25], [0.56627, 0.25, 0.25], [0.75, 0.06627, 0.75], [0.06627, 0.43373, 0.75], [0.43373, 0.75, 0.75], [0.71751, 0.71751, 0.84747], [0.78249, 0.78249, 0.65253], [0.28249, 0.28249, 0.15253], [0.21751, 0.21751, 0.34747], [0.43714, 0.43714, 0.68857], [0.06286, 0.06286, 0.81143], [0.56286, 0.56286, 0.31143], [0.93714, 0.93714, 0.18857], [0.50379, 0.79609, 0.55118], [0.79609, 0.14893, 0.55118], [0.14893, 0.50379, 0.55118], [0.9962, 0.35107, 0.94882], [0.35107, 0.70391, 0.94882], [0.70391, 0.9962, 0.94882], [0.49621, 0.20391, 0.44882], [0.20391, 0.85107, 0.44882], [0.85107, 0.4962, 0.44882], [0.00379, 0.64893, 0.05118], [0.64893, 0.29609, 0.05118], [0.29609, 0.0038, 0.05118], [0.85277, 0.37499, 0.65713], [0.37499, 0.1151, 0.65713], [0.1151, 0.85277, 0.65713], [0.64723, 0.3849, 0.84287], [0.3849, 0.12501, 0.84287], [0.12501, 0.64723, 0.84287], [0.14723, 0.62501, 0.34287], [0.62501, 0.8849, 0.34287], [0.8849, 0.14723, 0.34287], [0.35277, 0.6151, 0.15713], [0.6151, 0.87499, 0.15713], [0.87499, 0.35277, 0.15713]]}, "structure_after_relaxing": {"cell_angstrom": [[7.4663, -0.0142, -0.0255], [3.7211, 6.5304, 0.025], [3.6834, 2.2496, 14.1796]], "symbols": ["Al", "Al", "Al", "Al", "Al", "Al", "Al", "Al", "Al", "Al", "Al", "Al", "Au", "Au", "Au", "Ni", "Au", "Au", "Ni", "Au", "Au", "Au", "Ni", "Au", "Au", "Au", "Ni", "Au", "Au", "Ni", "Au", "Au", "Au", "Au", "Ni", "Au", "Au", "Au", "Au", "Au", "Au", "Au", "Au", "Au"], "fractional_positions": [[0.49278, 0.49859, 0.47003], [-0.0108, -0.04482, 0.04046], [0.66343, 0.64823, 0.02616], [0.84121, 0.84877, 0.46469], [0.3274, 0.34538, 0.97249], [0.16351, 0.17653, 0.52007], [0.27664, 0.93031, 0.26567], [0.951, 0.55147, 0.25489], [0.54479, 0.26707, 0.27374], [0.77725, 0.0416, 0.74774], [0.07354, 0.42384, 0.7464], [0.41584, 0.76325, 0.74192], [0.69324, 0.70096, 0.8418], [0.82989, 0.75993, 0.64879], [0.27627, 0.28454, 0.16196], [0.21277, 0.22162, 0.34905], [0.37702, 0.50563, 0.65783], [0.06663, 0.06722, 0.82177], [0.58822, 0.57805, 0.29515], [0.95063, 0.92263, 0.22361], [0.51101, 0.79406, 0.55006], [0.76259, 0.1578, 0.55752], [0.1469, 0.50314, 0.54157], [0.99637, 0.33377, 0.94798], [0.3304, 0.69771, 0.95935], [0.7265, 0.97403, 0.94643], [0.49458, 0.18289, 0.45092], [0.17897, 0.8716, 0.45923], [0.85745, 0.50353, 0.44024], [0.00314, 0.61846, 0.03692], [0.64161, 0.28872, 0.05028], [0.30657, 0.00169, 0.05543], [0.86668, 0.36365, 0.65157], [0.38159, 0.12869, 0.64653], [0.11482, 0.91668, 0.65507], [0.60624, 0.38282, 0.82885], [0.40161, 0.13692, 0.8334], [0.09896, 0.66967, 0.83532], [0.21736, 0.57137, 0.35793], [0.58298, 0.89994, 0.34553], [0.86364, 0.18858, 0.35328], [0.36439, 0.61703, 0.16334], [0.66845, 0.85158, 0.15187], [0.86593, 0.3549, 0.15713]]}, "additives_sites": "One ordered arrangement, the lowest that the learned potential PET-MAD found on relaxing candidates. It also gave the starting volume.", "unused_percentage": "Where the design's additive is \"none\", nothing is added, and the percentage beside it has no effect.", "run_times": ["search of arrangements with the learned potential PET-MAD (44 atoms): 642 s on 16 vCPUs (AMD EPYC).", "r²SCAN relaxation of the cell (44 atoms): 5,617 s on 16 vCPUs (AMD EPYC).", "r²SCAN relaxation of the cell (44 atoms): 4,107 s on 60 vCPUs (AMD EPYC).", "r²SCAN bands in the DFT code (44 atoms): 322 s on 60 vCPUs (AMD EPYC)."]}